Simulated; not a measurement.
{"formula": "Tl2PbMnO6", "space_group": "R3", "property": "band gap", "method": {"name": "HSE06, without phonons or spin–orbit coupling, but for the values that name the coupling", "program": "dft", "known_error": "In our tests on 44 magnetic insulators of 3d metals, HSE06 missed the measured gap, mostly an edge of absorption, by 0.7 eV on average, and was usually too wide."}, "notes": ["Whether the gap is direct is judged in the zone of the magnetic cell, which is twice as large as the crystal's primitive cell and folds its bands.", "That is with the moments along c, and is only an estimate, since a magnet's band edges may be other states in the two methods.", "The remaining notes are on the crystal's structure and ground state.", "r²SCAN can choose the wrong magnetic order, or give one to a crystal that really has none."], "values": {"band_gap_eV": 1.47, "gap_type": "indirect", "least_direct_gap_eV": 1.57, "band_gap_with_spin_orbit_eV": 1.42}, "structure": {"cell": {"a": 5.626, "c": 14.961}, "sites": [["Tl", "3a", 0, 0, 0], ["Tl", "3a", 0, 0, 0.4805], ["Pb", "3a", 0, 0, 0.2194], ["Mn", "3a", 0, 0, 0.6937], ["O", "9b", 0.0166, 0.2699, 0.6118], ["O", "9b", 0.0305, 0.6469, 0.4271]], "relaxed_in": "r²SCAN", "starting_structure": "a calculated one from the Alexandria database"}, "ground_state": {"method": "r²SCAN", "program": "dft", "energy_above_hull_meV_per_atom": 112, "band_gap_eV": 0.87, "band_gap_with_spin_orbit_eV": 0.81, "magnetic_order": "antiferromagnetic"}, "notes_on_the_results": {"notes": ["The gap with spin–orbit coupling is HSE06's, less the 0.05 eV that the coupling takes from the gap in r²SCAN on this structure.", "The coupling changes the ground state's gap by at most a third, and on average narrows its direct gaps by under a third of the least one, so the bands are taken not to be inverted by it."]}, "run_times": {"this_property": ["HSE06 single point with band energies (20 atoms, 24 k-points, bands at 6 k-points, spin-polarised): 2.5 min on 16 vCPUs (Intel Xeon)."]}}